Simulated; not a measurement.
{"formula": "Pd2Se3", "space_group": "C2/m", "property": "plasma frequency and Fermi velocity", "method": {"name": "r²SCAN", "program": "The DFT code and BoltzTraP2 26.3.1", "known_error": "In our tests on 28 metals, its plasma frequencies missed the measured ones by 13% in the median and were mostly too high, most of all in the magnets Fe and FeSn, at 1.7 and 2.6 times the measured."}, "notes": ["BoltzTraP2 interpolated the bands from 791 irreducible k-points. The sums over the Fermi surface are at 300 K, without spin–orbit coupling. The plasma frequency is Drude's, unscreened. All electrons are taken to have one mean free path λ, which isn't calculated. Correlations that make electrons heavier are left out."], "values": {"plasma_frequency_eV": 2.72, "rms_fermi_velocity_1e5_m_per_s": 4.23, "resistivity_times_mean_free_path_1e-16_ohm_m2": 30.6, "lowest_plasma_frequency_eV": 2.45, "highest_plasma_frequency_eV": 3.17, "resistivity_times_mean_free_path_along_best_axis_1e-16_ohm_m2": 23.6, "resistivity_times_mean_free_path_along_worst_axis_1e-16_ohm_m2": 36.8}, "structure": {"cell": {"a": 14.983, "b": 3.851, "c": 7.394, "beta": 100.15}, "sites": [["Pd", "2a", 0, 0, 0], ["Pd", "2d", 0, 0.5, 0.5], ["Pd", "4i", 0.2466, 0, 0.7402], ["Se", "4i", 0.1753, 0, 0.0736], ["Se", "4i", 0.3331, 0, 0.4635], ["Se", "4i", 0.4556, 0, 0.176]], "relaxed_in": "r²SCAN", "starting_structure": "a calculated one from the Open Quantum Materials Database"}, "ground_state": {"method": "r²SCAN", "program": "dft", "energy_above_hull_meV_per_atom": 111, "magnetic_order": "none"}, "notes_on_the_results": {"notes": ["The plasma frequency is 3.17 eV at 8° from a, 2.47 at 8° from the normal to the ab plane and 2.45 along b, with a root mean square of 2.72. On their own k-mesh, these sums have 0.33 states per eV and atom at the Fermi level.", "The resistivity times λ is 23.6 × 10⁻¹⁶ Ω m² at 9° from a, 35.2 at 9° from the normal to the ab plane and 36.8 along b, with a harmonic mean of 30.6.", "The remaining notes are on the crystal's structure and ground state.", "Another structure of this formula, one from OQMD in space group Pmmn, lies 100 meV per atom below the crystal."]}, "run_times": {"this_property": ["r²SCAN single point with band energies, 5 runs (10 atoms, 240 k-points): from 17 s (bands at 791 k-points) to 46 s (bands at 320 k-points) on 16 vCPUs, summing to 2.2 min.", "BoltzTraP2, band interpolation and Boltzmann transport, 3 runs (10 atoms, 5 bands): from 3 s (121 irreducible k-points) to 6 s (791 irreducible k-points) on 4 vCPUs (AMD EPYC), summing to 12 s.", "Together these used 37 vCPU-minutes."]}}